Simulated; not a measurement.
{"formula": "SmZn5", "space_group": "P6/mmm", "property": "electric field gradients and quadrupole couplings", "method": {"name": "r²SCAN", "program": "our DFT code", "known_error": "In our tests on 74 crystals, 83 quadrupole couplings of various elements lay typically 10% from the measured ones, and within 25% four times in five, though small ones can be far off."}, "notes": ["The gradients are for atoms at rest. Vzz is the tensor's principal value of largest size. A coupling is the size of eQVzz/h, for the isotope's tabulated quadrupole moment Q (Stone, IAEA, INDC(NDS)-0833, 2021). A site's number counts its element's sites in the structure's order.", "In our tests on five metals of lanthanides with 4f in the core, each relaxed in both codes, our DFT code's and VASP's gradients at atoms other than the lanthanide and Pt differed by up to a quarter, and small ones and their asymmetries by more.", "Any hyperfine field from the 4f moments of Sm is left out.", "The remaining notes are on the crystal's structure and ground state.", "Sm is calculated as trivalent, with its 4f electrons held in the core, so their moment and levels are left out. Its PAW file is pslibrary's, regenerated with an added f projector that was set by agreement with VASP."], "caution": "The crystal's structure or ground state is in some doubt; see the notes after the results.", "structure": {"cell": {"a": 5.318, "c": 4.144}, "sites": [["Sm", "1a", 0, 0, 0], ["Zn", "2c", "1/3", "2/3", 0], ["Zn", "3g", 0.5, 0, 0.5]], "relaxed_in": "r²SCAN", "starting_structure": "a measured one from the Crystallography Open Database"}, "values": {"sites": {"Sm": {"Vzz_1e21_V_per_m2": null}, "Zn1": {"Vzz_1e21_V_per_m2": -3.19, "asymmetry": 0.0, "Vzz_axis": "along c", "isotope": "67Zn", "quadrupole_coupling_size_MHz": 9.42, "highest_NQR_line_MHz": 2.82}, "Zn2": {"Vzz_1e21_V_per_m2": 1.07, "asymmetry": 0.55, "Vzz_axis": "at right angles to c", "isotope": "67Zn", "quadrupole_coupling_size_MHz": 3.14, "highest_NQR_line_MHz": 0.895}}}, "ground_state": {"method": "r²SCAN", "program": "our DFT code", "energy_above_hull_meV_per_atom": 0, "magnetic_order_without_4f_moments": "none"}, "notes_on_the_results": {"notes": ["In 10²¹ V/m², Vzz comes out as +2.08 (asymmetry 0.00) at Sm. That isn't given as a value, since the 4f electrons are frozen as a round shell, which leaves out their own gradient.", "The remaining notes are on the crystal's structure and ground state.", "Learned potentials relaxed some other structures of this formula and put them higher, and DFT didn't calculate them, so one may still be lower."]}, "run_times": {"this_property": ["Our DFT code, r²SCAN single point with electric field gradients (6 atoms, 5,120 k-points): 9 s on 16 vCPUs (AMD EPYC).", "Our DFT code, r²SCAN single point with electric field gradients (6 atoms, 2,160 k-points): 15 s on 4 vCPUs (AMD EPYC).", "Together these used 3.4 vCPU-minutes."]}}